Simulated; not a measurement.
{"formula": "AgNi(CO3)2", "space_group": "C2/c", "property": "surface energy and band edges", "of": {"face": "(1 1 0)", "termination": "half a plane of O, with half a plane of O at 0.64 Å and C at 0.89 Å beneath it as cut"}, "method": {"name": "r²SCAN+U (U = 2.4 eV on Ni) on a slab, with HSE06 for the band edges that are marked so", "program": "dft", "known_error": "Magnets with a gap are untested, and on ten faces of other crystals ionisation energies were on average 0.8 eV too low in r²SCAN and 0.4 eV off in HSE06, and up to 1.7 and 1.1 too low. No slab in those tests had a U."}, "notes": ["The slab was started in the crystal's magnetic order, and no other was tried at the face.", "The moments are sizes, for each element's outermost atoms, however deep those lie. Each is within a sphere whose radius is about 0.4 of its atom's shortest bond, so a change in that bond at the face changes the value by that alone.", "The cut isn't flat, but goes round some atoms.", "The cut breaks 11.2 Ag–O (2.11 to 2.40 Å) and 5.6 Ni–O (2.13 Å) bonds per nm², for the two new faces together.", "With a U, the d or f electrons at a face may have several states, and no other was sought.", "The slab is bare and stoichiometric. A learned potential (PET-OMat) chose its cut and starting positions, from which r²SCAN+U relaxed it, with its middle held. A reconstruction may have been missed.", "The remaining notes are on the crystal's structure and ground state.", "r²SCAN+U can choose the wrong magnetic order, or give one to a crystal that really has none."], "caution": "Some of these results are doubtful; see the notes after them.", "values": {"surface_energy_J_per_m2": 0.45, "ionisation_energy_eV": 7.02, "electron_affinity_eV": 6.53, "ionisation_energy_hse06_eV": 7.96, "electron_affinity_hse06_eV": 6.21, "gap_at_face_eV": 0.49, "tensile_surface_stress_averaged_over_directions_N_per_m": 1.7, "outer_atoms_move_out_from_slab_middle_A": {"O": -0.3}, "moment_within_spheres_of_topmost_atoms_μB": {"Ag": 0.28, "Ni": 1.71}, "their_moment_within_spheres_in_the_crystal_μB": {"Ag": 0.35, "Ni": 1.74}}, "structure": {"cell": {"a": 7.752, "b": 9.583, "c": 5.886, "beta": 105.93}, "sites": [["Ag", "4e", 0, 0.1214, 0.25], ["Ni", "4e", 0, 0.5891, 0.25], ["C", "8f", 0.2448, 0.1501, 0.7518], ["O", "8f", 0.1181, 0.4148, 0.1156], ["O", "8f", 0.1285, 0.0758, 0.6067], ["O", "8f", 0.2259, 0.2824, 0.7582]], "relaxed_in": "r²SCAN+U (U = 2.4 eV on Ni)", "starting_structure": "a calculated one from the Alexandria database", "slab": {"atoms": 120, "thickness_A": 17.7, "surface_cell": {"a": 5.89, "b": 12.33, "gamma": 99.9}}}, "ground_state": {"method": "r²SCAN+U", "program": "dft", "energy_above_hull_meV_per_atom": 82, "magnetic_order": "antiferromagnetic"}, "notes_on_the_results": {"notes": ["The surface stress isn't converged with thickness: a thinner slab gives 1.4 N/m.", "The remaining notes are on the crystal's structure and ground state.", "The crystal has moments on Ag, which has no U, and in our tests on such compounds the gap in r²SCAN+U was typically a third of HSE06's."]}, "run_times": {"this_property": ["The learned potential PET-OMat, first guess at the structure, which DFT may not use (40 atoms): 19 s on 4 vCPUs (AMD EPYC).", "The learned potential PET-OMat, screening and relaxations of candidate slabs, 5 runs: from 14 s (at most 96 atoms) to 20 min (at most 200 atoms, 10 faces) on 16 vCPUs (AMD EPYC), summing to 41 min.", "r²SCAN+U relaxation in a fixed cell, 8 runs (spin-polarised, cell with vacuum): from 2.5 min (80 atoms, 8 k-points, 6 steps) to 6.9 min (240 atoms, 4 k-points, 6 steps) on 16 vCPUs, summing to 38 min.", "r²SCAN+U single point, 14 runs (spin-polarised): from 22 s (40 atoms, 90 k-points) to 13 min (200 atoms, 12 k-points, cell with vacuum) on 16 vCPUs, summing to 59 min.", "r²SCAN+U single point with band energies, 6 runs (spin-polarised): from 14 s (40 atoms, 48 k-points, bands at 1 k-point) to 19 min (240 atoms, 9 k-points, bands at 14 k-points, cell with vacuum) on 16 vCPUs, summing to 41 min.", "HSE06 single point with band energies (40 atoms, 20 k-points, bands at 5 k-points, spin-polarised): 88 s on 16 vCPUs (AMD EPYC).", "HSE06 single point, 3 runs (spin-polarised, cell with vacuum): from 5.9 min (80 atoms, 6 k-points) to 11 min (120 atoms, 4 k-points) on 16 vCPUs (AMD EPYC), summing to 27 min.", "Together these used 55 vCPU-hours.", "These runs were for 4 cuts of its faces together."]}}